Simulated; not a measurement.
{"formula": "PuCl2F", "space_group": "R3m", "property": "refractive index and optical absorption", "method": {"name": "r²SCAN+rVV10 by independent particles, moved to HSE06's gap, without excitons, local fields, phonons or spin–orbit coupling", "program": "dft", "known_error": "We have no test on magnets, and in our tests on 54 other crystals with direct gaps over 1.2 eV, it missed the refractive index measured below the gap by 3% on average."}, "notes": ["Spin–orbit coupling, which is left out, splits a partly filled f shell, and may change the gap and this spectrum markedly.", "The onsets share the error of HSE06's gap. We have no test on such magnets, and in our tests on four magnetic dioxides of actinides HSE06 missed the measured gap by 0.3 eV on average.", "The remaining notes are on the crystal's structure and ground state.", "A partly filled 5f shell has several states in r²SCAN, and a calculation can end in one that is up to 0.1 eV per atom above the lowest, with another gap and another ranking of the magnetic orders.", "r²SCAN puts the filled 5f levels of plutonium too high and the empty ones too low, so the real gap may be much wider than r²SCAN's, as it was by 1.5 to 2 eV in our tests of three dioxides.", "r²SCAN+rVV10 can choose the wrong magnetic order, or give one to a crystal that really has none."], "caution": "Some of these results are doubtful; see the notes after them.", "structure": {"cell": {"a": 4.078, "c": 18.946}, "sites": [["Pu", "3a", 0, 0, 0], ["Cl", "3a", 0, 0, 0.24], ["Cl", "3a", 0, 0, 0.4249], ["F", "3a", 0, 0, 0.665]], "relaxed_in": "r²SCAN+rVV10", "starting_structure": "a calculated one from the Alexandria database"}, "values": {"refractive_index_at_long_wavelengths": 1.78, "electronic_permittivity": 3.16, "refractive_index_at_589_nm": 1.8, "refractive_index_at_589_nm_by_polarisation": {"across c": 1.82, "along c": 1.77}, "birefringence_at_long_wavelengths": 0.046, "birefringence_at_589_nm": 0.054, "abbe_number": 38, "onset_of_direct_absorption_at_1_per_μm_eV": 3.42, "onset_above_band_gap_eV": 0.04, "onset_of_direct_absorption_at_10_per_μm_eV": 6.21, "direct_absorption_at_589_nm_per_μm": 0, "efficiency_of_an_ideal_solar_cell_0.5_μm_thick_by_direct_absorption_percent": 1.5}, "ground_state": {"method": "r²SCAN+rVV10", "program": "dft", "energy_above_hull_meV_per_atom": 43, "magnetic_order": "ferromagnetic", "kind_of_order_is_decided_in_this_method": false}, "notes_on_the_results": {"notes": ["Every transition is moved up by 2.73 eV, which makes the least direct gap 3.40 eV, as in HSE06. That is also its band gap, to within 0.02 eV. The calculated cell, of 8 atoms, is nearly 2 copies of a smaller one, whose bands it folds together, so the least direct gap here may be an indirect gap of that smaller cell.", "The transition across r²SCAN+rVV10's least direct gap is forbidden or nearly so: its Kane energy 2|p|²/m is under 0.01 eV. No transition at that point up to 3.0 eV higher has a mean Kane energy of 1 eV.", "Some polarisation reaches 1 per μm at 3.40 eV, and at 3.62 eV all of them do, a spread of 0.22 eV. By axis, it is first reached at 3.41 eV across c and 3.53 eV along c.", "Up to 10 eV, the mean ε₂, smoothed by 0.1 eV, has 5 peaks, of which the lowest in energy and the most prominent are 0.57 at 3.7 eV, 2.0 at 8.0 eV, 2.2 at 9.0 eV and 2.4 at 9.8 eV.", "The mean indices, the absorption, its onsets and the efficiency are from n and k averaged over the three principal polarisations, whose permittivities are the eigenvalues of the complex tensor. The electronic permittivity is the mean of those eigenvalues in the static limit, and so needn't be the mean index squared.", "The shift exceeds the gap that it corrects, so the strength of the absorption near the edge is uncertain. Where that absorption is strong, the index is uncertain too, even at long wavelengths. In a magnet one shift for all transitions is crude, and those within an ion's own shell, which colour many such crystals, are missing. Its magnetic order, with its orbitals, has less symmetry than the given structure, and so adds to any difference between polarisations. Domains, or warmth, would average that part out. Local fields would lower the index and the absorption most for light polarised perpendicular to its layers. In our tests on four layered semiconductors, that index less the one within the layers was 0.2 to 0.6 too high, so a large birefringence may be half the real one, and a small one many times too small or of the wrong sign. With Pu, spin–orbit coupling could lower the edge by anything from almost nothing to about 1.2 eV, and no value from this spectrum is corrected for that. If p, d or f levels of Pu form a band edge, spin–orbit coupling mixes them, which can brighten a weak or forbidden transition, though not one that parity forbids, and can shrink the spread between polarisations. r²SCAN+rVV10 misplaces the f levels of Pu, so the transitions from or to them are unreliable.", "The order of its orbitals, or a slight distortion, splits polarisations that the given structure makes alike, so the spread of the onsets is unsure, and the birefringence may owe something to that order.", "The remaining notes are on the crystal's structure and ground state.", "The ground state's moments on plutonium are the spins alone, without the orbital moments that spin–orbit coupling brings. The real moments on plutonium, and their order, may be quite different, or they may vanish.", "The magnetic order is undecided, since an order that lay near or below parallel spins in rougher runs has no final run on this structure.", "A distortion to a lower symmetry strains the crystal by up to 0.3% and shifts atoms by up to 0.01 Å, which is averaged out in the structure that is given.", "The bands, in both functionals, are those of the cell of 8 atoms that gives the energy. It is made of copies or near copies of a smaller one, of 4 atoms, but a fresh r²SCAN+rVV10 run in that ended 5.8 meV per atom higher, with a gap of 0.53 eV on its own k-mesh. Such a difference can come from another state of the electrons, from a slight distortion that is lost, or from the k-mesh.", "A further r²SCAN+rVV10 start on the same structure and k-points, with the DFT code's light search for a lower state, ended at the same energy. That search tries few states, and is no full test of this one's stability, so there may be a lower one, with other bands.", "The r²SCAN+rVV10 runs with spin–orbit coupling give no gap here, since they weren't set up from these bands."]}, "run_times": {"this_property": ["HSE06 single point with band energies, 2 runs (8 atoms, 45 k-points, bands at 5 k-points, spin-polarised): 9.9 to 14 min each on 16 vCPUs (Intel Xeon).", "PBEsol+U single point, 2 runs (8 atoms, 16 k-points, spin-polarised): 19 to 57 s each on 16 vCPUs (Intel Xeon).", "PBEsol+U search for the lowest filling of the orbitals (8 atoms, 16 k-points, spin-polarised, light settings): 51 s on 16 vCPUs (Intel Xeon).", "r²SCAN+rVV10 single point with independent-particle optics, 2 runs (8 atoms, 225 k-points, spin-polarised): 2.0 min (1 k-point for the optics, 37 empty bands) and 7.1 min (59 empty bands, k·p interpolation between the k-points) on 16 vCPUs (Intel Xeon).", "Together these used 9.5 vCPU-hours.", "Of these, the runs added for an absorption spectrum (methods run: r²SCAN+rVV10) used 2.4 vCPU-hours.", "A calculation may also rest on runs that weren't added for it."]}}